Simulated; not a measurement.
{"material": "amorphous Ti₄₅Zr₂₇Cu₂₂Ni₆", "family": "amorphous metals", "design": {"base": "Ti", "second": "Cu", "second_percent": 22, "third": "Zr", "third_percent": 27, "fourth": "Ni", "fourth_percent": 6}, "nominal_atomic_percent": {"Cu": 22.0, "Ni": 6.0, "Ti": 45.0, "Zr": 27.0}, "method": "The learned potential PET-MAD-S 1.6 cooled 6 melts of about 100 atoms (starting temperature 1700 to 1800 K) at 13 to 14 K/ps, with its pressure corrected to DFT's, to 45% of their starting temperature, and then to 300 K in a few ps. r²SCAN then relaxed each glass's atoms and volume at 0 K. So fast a quench leaves more disorder than a real glass has, and the composition may really crystallise or unmix. VASP then calculated the cells in r²SCAN at one k-point, without spin. A cell counts as relaxed if no force is over 0.15 eV/Å. A learned potential proposes how the ions follow a strain, and directions in which it slides are pinned. That can leave one cell's modulus a fifth too high. The moduli are Voigt's averages, an upper bound. Neighbours are counted within the mean of their solid-angle shells, and their means are over the atoms. The mean bond length averages each kind of bond's median. In the list of neighbours alone, the pairs of Zr with any metal are instead counted up to the first minimum in each pair's radial distribution function, pooled over our metallic glasses: 3.82 Å for Cu–Zr, 3.74 Å for Ni–Zr, 4.06 Å for Ti–Zr and 4.18 Å for Zr–Zr. Those minima are broad, and cutoffs that were 0.1 Å shorter would lower the count around Zr by 3%. The longest of those pairs needn't touch. The solid-angle shells leave out a large atom's furthest neighbours, so the mean coordination number is under this list's average of 13.1, and the mean bond length is shorter than it would be over this list's pairs. Counts up to those minima weren't in the check against measurements. The formation energy is from the elements' crystals and molecules, whose runs had their own cutoff and k-meshes, with no correction.", "check_against_measurements": {"summary": "Against measurements on amorphous metals, this method's mean error, and its root-mean-square error in a change, were: density 3% high and 9% (31 cases); Young's modulus 9% low and 17% (58 cases, and 2 with no value). Over amorphous materials of all sorts, they were 1% high and 2% for 50 bond lengths, and 1% high and 13% for 53 coordination numbers. No formation energy or thermal conductivity was compared. Magnetisations were compared almost only for alloys rich in Fe, Co and Ni. The spins start parallel, so a dilute alloy can keep a moment here and really be no ferromagnet, as Co₄₅Y₅₅ did, with 0.12 T.", "properties": {"density": {"bar": "missed, with an error in a change of 9%, against a bar of 5.5% and 80% for predicting no change", "least_change_taken_as_resolved": "10%"}, "Young's modulus": {"bar": "missed, with an error in a change of 17% (20% among films), against a bar of 11% and 81% for predicting no change", "least_change_taken_as_resolved": "22%"}}}, "density_g_per_cm3": {"mean": 6.147, "standard_error": 0.003, "cells": 6}, "youngs_modulus_gpa": null, "mean_coordination": {"mean": 12.25, "standard_error": 0.045, "cells": 6}, "mean_bond_length_angstrom": {"mean": 2.897, "standard_error": 0.005, "cells": 6}, "formation_energy_ev_per_atom": {"mean": 0.008, "standard_error": 0.002, "cells": 6}, "reuss_lower_bound_on_youngs_modulus_gpa": null, "neighbours": {"Cu": {"Cu": {"number": 2.212, "median_distance_angstrom": 2.593}, "Ni": {"number": 0.447, "median_distance_angstrom": 2.6}, "Ti": {"number": 4.614, "median_distance_angstrom": 2.722}, "Zr": {"number": 3.962, "median_distance_angstrom": 2.87}}, "Ni": {"Cu": {"number": 1.639, "median_distance_angstrom": 2.6}, "Ni": {"number": 0.222, "median_distance_angstrom": 2.623}, "Ti": {"number": 5.417, "median_distance_angstrom": 2.631}, "Zr": {"number": 3.667, "median_distance_angstrom": 2.829}}, "Ti": {"Cu": {"number": 2.256, "median_distance_angstrom": 2.722}, "Ni": {"number": 0.722, "median_distance_angstrom": 2.631}, "Ti": {"number": 5.741, "median_distance_angstrom": 2.881}, "Zr": {"number": 4.141, "median_distance_angstrom": 3.111}}, "Zr": {"Cu": {"number": 3.228, "median_distance_angstrom": 2.87}, "Ni": {"number": 0.815, "median_distance_angstrom": 2.829}, "Ti": {"number": 6.901, "median_distance_angstrom": 3.111}, "Zr": {"number": 4.494, "median_distance_angstrom": 3.285}}}, "notes_on_the_results": {"why_null": "Values of youngs_modulus_gpa and reuss_lower_bound_on_youngs_modulus_gpa that aren't known to be sound are left out."}, "run_times": ["melt and quench on the learned potential PET-MAD-S 1.6 (with VASP's single points, to correct its pressure), 6 runs (100 atoms): 6,161 to 10,155 s each on 4 vCPUs (AMD EPYC, Intel Xeon).", "r²SCAN relaxation in VASP, 6 runs (100 atoms): 3,325 to 5,598 s each on 16 vCPUs (AMD EPYC, Intel Xeon).", "r²SCAN elastic constants in VASP, 6 runs (100 atoms): 2,001 to 3,613 s each on 16 vCPUs (AMD EPYC, Intel Xeon)."]}